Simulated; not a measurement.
{"formula": "La2PtZn5", "space_group": "Cmcm", "property": "relaxed structure and formation energy", "method": {"name": "r²SCAN", "program": "dft", "known_error": "On alloys and other crystals with few anions or none in our tests, it missed measured formation enthalpies by 0.05 eV per atom and volumes by 1.5% on average. Its competing phases and elements may have used any of our builds. Put on one zero, their energies agreed within 0.13 meV per atom in nine of ten, but about one magnetic run in fifty ended in another state."}, "notes": ["A learned potential took the relaxation's first steps, and DFT finished it. No distortion of lower symmetry was looked for, except any that an order of spins or orbitals brings, so the crystal may be unstable against one.", "The values with spin–orbit coupling rest on a further run, with no atom moved. All the others leave it out.", "The hull is built from a list of measured and predicted phases of these elements, in the same method. Most of those were relaxed by a learned potential and then loosely by DFT, which in a few left the potential's cell as it was.", "In our tests the cohesive energies of 22 transition metals missed by 0.4 eV per atom on average, and a compound carries its elements' errors in proportion.", "The states at the Fermi level are averaged over about 0.1 eV.", "A label such as La1 counts that element's sites, in the structure's order.", "The formation energy is relative to double hcp La, fcc Pt and hcp Zn.", "Our list of phases has no other structure of this formula, so none was compared."], "values": {"formation_energy_eV_per_atom": -0.566, "energy_above_hull_meV_per_atom": 31, "cohesive_energy_eV_per_atom": 3.18, "band_gap_eV": 0.0, "states_at_fermi_level_per_eV_per_atom": 0.55, "unenhanced_sommerfeld_coefficient_mJ_per_K2_per_mol_of_atoms": 1.3, "density_g_per_cm3": 8.21, "volume_Å3_per_atom": 20.22, "magnetic_order": "none", "formation_energy_with_spin_orbit_eV_per_atom": -0.56, "band_gap_with_spin_orbit_eV": 0.0, "states_at_fermi_level_with_spin_orbit_per_eV_per_atom": 0.56, "dimensions_of_bonding": 3, "is_polar": false, "nearest_neighbours_Å": {"Zn–Zn": 2.49, "Pt–Zn": 2.57, "La–Zn": 3.1}, "neighbours": {"La1": "10 Zn (2 at 3.25, 4 at 3.34 and 4 at 3.55 Å), 4 Pt at 3.26 Å and 2 La at 3.90 Å", "La2": "13 Zn at 3.10 to 3.49 Å, 2 Pt at 3.14 Å and 2 La at 3.90 Å", "Pt": "3 Zn (1 at 2.57 and 2 at 2.68 Å) and 6 La (2 at 3.14 and 4 at 3.26 Å)", "Zn1": "6 Zn (2 at 2.55 and 4 at 2.88 Å), 1 Pt at 2.57 Å and 5 La (1 at 3.41 and 4 at 3.55 Å)", "Zn2": "6 Zn at 2.49 to 2.88 Å and 4 La (2 at 3.20, 1 at 3.25 and 1 at 3.27 Å)", "Zn3": "4 Zn (2 at 2.51, 1 at 2.55 and 1 at 2.77 Å), 1 Pt at 2.68 Å and 5 La (2 at 3.10, 2 at 3.34 and 1 at 3.49 Å)"}, "lowest_mixture_of_other_formulas": [{"formula": "LaZn4", "space_group": "Cmcm", "share_of_atoms": 0.625, "formation_energy_eV_per_atom": -0.372, "structure_is_from": "the Materials Project"}, {"formula": "LaPtZn", "space_group": "Pnma", "share_of_atoms": 0.375, "formation_energy_eV_per_atom": -0.972, "structure_is_by_analogy": true}], "energy_above_that_mixture_meV_per_atom": 31}, "structure": {"cell": {"a": 4.335, "b": 16.518, "c": 9.036}, "sites": [["La", "4a", 0, 0, 0], ["La", "4c", 0, 0.1925, 0.25], ["Pt", "4c", 0, 0.5548, 0.25], ["Zn", "4c", 0, 0.399, 0.25], ["Zn", "8f", 0, 0.1871, 0.612], ["Zn", "8f", 0, 0.346, 0.5153]], "relaxed_in": "r²SCAN", "before_relaxation": {"source": "a calculated one from the Alexandria database", "space_group": "Cmcm", "cell": {"a": 4.375, "b": 16.548, "c": 9.139}, "sites": [["La", "4a", 0, 0, 0], ["La", "4c", 0, 0.1916, 0.25], ["Pt", "4c", 0, 0.5555, 0.25], ["Zn", "4c", 0, 0.3992, 0.25], ["Zn", "8f", 0, 0.1885, 0.611], ["Zn", "8f", 0, 0.3464, 0.5167]]}}, "notes_on_the_results": {"notes": ["The relaxed crystal is itself among the listed phases, one from Alexandria.", "No lower state came from starting with parallel or opposed spins."]}, "run_times": {"relaxation_and_ground_state": ["The learned potential PET-MAD, first guess at the structure, which DFT may not use (16 atoms): 11 s on 4 vCPUs (AMD EPYC).", "r²SCAN single point, 3 runs (16 atoms): from 21 s (120 k-points, light settings) to 31 s (48 k-points, spin-polarised) on 4 vCPUs (AMD EPYC), summing to 73 s.", "r²SCAN single point, 9 runs: from 11 s (16 atoms, 120 k-points, spin-polarised, light settings) to 48 s (32 atoms, 72 k-points, spin-polarised, light settings) on 16 vCPUs (AMD EPYC), summing to 3.1 min.", "r²SCAN relaxation (16 atoms, 108 k-points, 5 steps): 19 s on 16 vCPUs (AMD EPYC).", "r²SCAN single point with band energies (16 atoms, 160 k-points, bands at 133 k-points): 23 s on 16 vCPUs (AMD EPYC).", "r²SCAN single point with density of states (16 atoms, 80 k-points, 640-point k-mesh for the density of states): 20 s on 16 vCPUs (AMD EPYC).", "r²SCAN+SOC single point with density of states (16 atoms, 80 k-points, 640-point k-mesh for the density of states): 70 s on 16 vCPUs (AMD EPYC).", "Together these used 90 vCPU-minutes."]}}